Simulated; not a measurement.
{"series": "Single impacts of Ar at 35 eV on Si(100), along the normal, aimed at a point 0.1 Å from the highest atom", "what_changes": "the surface's ending or coverage, and with it the atoms at the aim", "about": "These values are gathered from the members' own records, and the series may have further members that aren't given here. A pair of members is compared in the methods that have both. The methods disagree on it if two put it in opposite orders, each by more than any stated margin, and it's otherwise too close to tell if one is within that margin. Signs are counted likewise. A percentage is null where the mean size is within the margin. Agreement between methods doesn't show that they're right.", "quantities": [{"quantity": "the share of its energy that the projectile takes away, in %", "methods_and_checks": ["Each value is from one trajectory of a neutral atom into a slab at rest, by Born–Oppenheimer dynamics in VASP in the functional that is named. It hasn't been checked against measurements. The periodic cells are small, which can change what leaves and the damage. Such cells were tested against much larger ones with Ar, on a learned potential. Where either cell lost an atom off its top, both lost as many in about 70%. The counts of broken bonds differed by 28% of their mean. Bonds are judged by distance."], "members": [{"member": "Si(100)-(2×1), with one Br on each dimer atom", "note": "In r²SCAN: The Ar is reflected, and keeps 6.12 eV (17.5% of its energy). Nothing else leaves within 698 fs. Once relaxed, atoms of the slab that have moved by over 1 Å: 1 Si and 1 Br (the deepest began level with the host's top). The furthest move is 2.21 Å. Bonds between its remaining atoms that are broken: 1 Si–Si and 1 Si–Br. New ones: 1 Si–Si and 1 Si–Br (2.23 to 2.41 Å).", "r²SCAN": 17.5}, {"member": "Si(100)-(2×1), with one Cl on each dimer atom", "note": "In r²SCAN: The Ar is reflected, and keeps 0.48 eV (1.4% of its energy). Nothing else leaves within 534 fs. Once relaxed, atoms of the slab that have moved by over 1 Å: 4 Si and 1 Cl (the deepest began 4.0 Å beneath the host's top), of which 2 took a like atom's place. The furthest move is 4.95 Å. Bonds between its remaining atoms that are broken: 7 Si–Si and 1 Si–Cl. New ones: 11 Si–Si and 2 Si–Cl (2.17 to 2.59 Å). Its own record lists a doubt.", "r²SCAN": 1.4}, {"member": "Si(100)-(2×1), with one F on each dimer atom", "note": "In r²SCAN: The Ar is reflected, and keeps 0.39 eV (1.1% of its energy). Nothing else leaves within 536 fs. Once relaxed, atoms of the slab that have moved by over 1 Å: 1 F (it began 1.5 Å above the host's top). The furthest move is 7.47 Å. Bonds between its remaining atoms that are broken: 1 Si–F and 1 Si–Si. New ones: 2 Si–F (1.76 Å). Its own record lists a doubt.", "r²SCAN": 1.1}, {"member": "bare Si(100), with buckled dimers (p(2×2)), after adding 10.2 Cl per nm²", "note": "In r²SCAN: The Ar is reflected, but lacks 0.03 eV along the normal to get away, and so would fall back, which wasn't followed. Knocked off the top: SiCl₂. Once relaxed, atoms of the slab that have moved by over 1 Å: 2 Si and 4 Cl (the deepest began 3.0 Å beneath the host's top), of which 1 took a like atom's place. The furthest move is 4.24 Å. Bonds between its remaining atoms that are broken: 2 Si–Si. New ones: 3 Si–Si and 1 Si–Cl (2.10 to 2.60 Å). Its own record lists a doubt.", "r²SCAN": 0.0}, {"member": "bare Si(100), with buckled dimers (p(2×2)), after adding 13.5 F per nm²", "note": "In r²SCAN: The Ar is reflected, and keeps 1.10 eV (3.1% of its energy). Nothing else leaves within 531 fs. The impact reaches the slab's back, so the slab wasn't relaxed. Its own record lists a doubt.", "r²SCAN": 3.1}]}, {"quantity": "the projectile's greatest depth beneath the top layer of Si atoms, in Å", "methods_and_checks": ["Each value is from one trajectory of a neutral atom into a slab at rest, by Born–Oppenheimer dynamics in VASP in the functional that is named. It hasn't been checked against measurements. That layer's height is the one above which the slab at rest has about one such atom per 30 Å²."], "members": [{"member": "Si(100)-(2×1), with one Br on each dimer atom", "note": "Its highest Si, which is bonded to 3 Si and 1 Br, lies 0.0 Å above that layer, and its highest atom of any kind 2.1 Å.", "r²SCAN": -3.36}, {"member": "Si(100)-(2×1), with one Cl on each dimer atom", "note": "Its highest Si, which is bonded to 3 Si and 1 Cl, lies 0.0 Å above that layer, and its highest atom of any kind 1.9 Å. Its own record lists a doubt.", "r²SCAN": -2.96}, {"member": "Si(100)-(2×1), with one F on each dimer atom", "note": "Its highest Si, which is bonded to 3 Si and 1 F, lies 0.0 Å above that layer, and its highest atom of any kind 1.5 Å. Its own record lists a doubt.", "r²SCAN": -1.05}, {"member": "bare Si(100), with buckled dimers (p(2×2)), after adding 10.2 Cl per nm²", "note": "Its highest Si, which is bonded to 1 Si and 3 Cl, lies 2.8 Å above that layer, and its highest atom of any kind 3.8 Å. Its own record lists a doubt.", "r²SCAN": -4.74}, {"member": "bare Si(100), with buckled dimers (p(2×2)), after adding 13.5 F per nm²", "note": "Its highest Si, which is bonded to 2 Si and 2 F, lies 0.2 Å above that layer, and its highest atom of any kind 1.2 Å. Its own record lists a doubt.", "r²SCAN": -0.24}]}, {"quantity": "the greatest kinetic energy of any of the slab's atoms, in eV", "methods_and_checks": ["Each value is from one trajectory of a neutral atom into a slab at rest, by Born–Oppenheimer dynamics in VASP in the functional that is named. It hasn't been checked against measurements."], "members": [{"member": "Si(100)-(2×1), with one Br on each dimer atom", "r²SCAN": 22.33}, {"member": "Si(100)-(2×1), with one Cl on each dimer atom", "note": "Its own record lists a doubt.", "r²SCAN": 18.67}, {"member": "Si(100)-(2×1), with one F on each dimer atom", "note": "Its own record lists a doubt.", "r²SCAN": 16.62}, {"member": "bare Si(100), with buckled dimers (p(2×2)), after adding 10.2 Cl per nm²", "note": "Its own record lists a doubt.", "r²SCAN": 30.18}, {"member": "bare Si(100), with buckled dimers (p(2×2)), after adding 13.5 F per nm²", "note": "Its own record lists a doubt.", "r²SCAN": 25.65}]}, {"quantity": "the potential energy at the step with the greatest force on the projectile, in eV", "methods_and_checks": ["Single points in VASP on structures from one r²SCAN trajectory for each member, counted from the slab at rest and the projectile far away. All the methods share those structures, and what an impact leaves is partly chance, so their agreement doesn't make a jump between members a trend. No such energy has been checked against a measurement."], "members": [{"member": "Si(100)-(2×1), with one Br on each dimer atom", "r²SCAN": 24.53, "r²SCAN+rVV10": 24.41, "PBEsol": 23.51, "RPBE": 24.63}, {"member": "Si(100)-(2×1), with one Cl on each dimer atom", "note": "Its own record lists a doubt.", "r²SCAN": 18.8, "r²SCAN+rVV10": 18.69, "PBEsol": 17.86, "RPBE": 18.8}, {"member": "Si(100)-(2×1), with one F on each dimer atom", "note": "Its own record lists a doubt.", "r²SCAN": 15.97, "r²SCAN+rVV10": 15.86, "PBEsol": 15.31, "RPBE": 16.27}, {"member": "bare Si(100), with buckled dimers (p(2×2)), after adding 10.2 Cl per nm²", "note": "Its own record lists a doubt.", "r²SCAN": 17.46, "r²SCAN+rVV10": 17.35, "PBEsol": 16.49, "RPBE": 17.46}, {"member": "bare Si(100), with buckled dimers (p(2×2)), after adding 13.5 F per nm²", "note": "Its own record lists a doubt.", "r²SCAN": 13.3, "r²SCAN+rVV10": 13.19, "PBEsol": 12.64, "RPBE": 13.54}], "agreement": {"margin": 0.2, "all methods": {"on_each_member's_sign": {"agree": 5, "disagree": 0}, "on_each_pair's_order": {"agree": 10, "disagree": 0}}, "r²SCAN+rVV10 against r²SCAN": {"on_each_member's_sign": {"agree": 5, "disagree": 0}, "on_each_pair's_order": {"agree": 10, "disagree": 0}, "mean_difference": -0.112, "mean_absolute_difference_as_percent_of_the_mean_size": 0.6, "mean_absolute_difference_in_changes_between_members_as_percent_of_their_mean_size": 0.1}, "PBEsol against r²SCAN": {"on_each_member's_sign": {"agree": 5, "disagree": 0}, "on_each_pair's_order": {"agree": 10, "disagree": 0}, "mean_difference": -0.85, "mean_absolute_difference_as_percent_of_the_mean_size": 4.7, "mean_absolute_difference_in_changes_between_members_as_percent_of_their_mean_size": 4.1}, "RPBE against r²SCAN": {"on_each_member's_sign": {"agree": 5, "disagree": 0}, "on_each_pair's_order": {"agree": 10, "disagree": 0}, "mean_difference": 0.128, "mean_absolute_difference_as_percent_of_the_mean_size": 0.7, "mean_absolute_difference_in_changes_between_members_as_percent_of_their_mean_size": 3.3}}}, {"quantity": "the lasting energy of the relaxed slab and of all that left it, in eV", "methods_and_checks": ["Single points in VASP on structures from one r²SCAN trajectory for each member, counted from the slab at rest and the projectile far away. All the methods share those structures, and what an impact leaves is partly chance, so their agreement doesn't make a jump between members a trend. No such energy has been checked against a measurement. The periodic cells are small, which can change what leaves and the damage. Such cells were tested against much larger ones with Ar, on a learned potential. Where either cell lost an atom off its top, both lost as many in about 70%. The counts of broken bonds differed by 28% of their mean. Bonds are judged by distance."], "members": [{"member": "Si(100)-(2×1), with one Br on each dimer atom", "note": "One k-point couples the damage to its periodic images, so each method's value includes +0.20 eV, by which a shifted 2×2 mesh changes r²SCAN's on the same structures.", "r²SCAN": 1.66, "r²SCAN+rVV10": 1.6, "PBEsol": 1.35, "RPBE": 1.81}, {"member": "Si(100)-(2×1), with one Cl on each dimer atom", "note": "One k-point couples the damage to its periodic images, so each method's value includes +0.75 eV, by which a shifted 2×2 mesh changes r²SCAN's on the same structures. Its own record lists a doubt.", "r²SCAN": 9.83, "r²SCAN+rVV10": 9.66, "PBEsol": 8.0, "RPBE": 9.26}, {"member": "Si(100)-(2×1), with one F on each dimer atom", "note": "One k-point couples the damage to its periodic images, so each method's value includes +0.17 eV, by which a shifted 2×2 mesh changes r²SCAN's on the same structures. Its own record lists a doubt.", "r²SCAN": 3.28, "r²SCAN+rVV10": 3.24, "PBEsol": 2.94, "RPBE": 3.18}, {"member": "bare Si(100), with buckled dimers (p(2×2)), after adding 10.2 Cl per nm²", "note": "One k-point couples the damage to its periodic images, so each method's value includes +0.13 eV, by which a shifted 2×2 mesh changes r²SCAN's on the same structures. Its own record lists a doubt.", "r²SCAN": 5.16, "r²SCAN+rVV10": 5.43, "PBEsol": 4.5, "RPBE": 4.19}, {"member": "bare Si(100), with buckled dimers (p(2×2)), after adding 13.5 F per nm²", "note": "The impact reaches the slab's back, so the slab wasn't relaxed. Its own record lists a doubt."}], "agreement": {"margin": 0.3, "all methods": {"on_each_member's_sign": {"agree": 4, "disagree": 0}, "on_each_pair's_order": {"agree": 6, "disagree": 0}}, "r²SCAN+rVV10 against r²SCAN": {"on_each_member's_sign": {"agree": 4, "disagree": 0}, "on_each_pair's_order": {"agree": 6, "disagree": 0}, "mean_difference": 0.0, "mean_absolute_difference_as_percent_of_the_mean_size": 2.7, "mean_absolute_difference_in_changes_between_members_as_percent_of_their_mean_size": 5.1}, "PBEsol against r²SCAN": {"on_each_member's_sign": {"agree": 4, "disagree": 0}, "on_each_pair's_order": {"agree": 6, "disagree": 0}, "mean_difference": -0.785, "mean_absolute_difference_as_percent_of_the_mean_size": 15.8, "mean_absolute_difference_in_changes_between_members_as_percent_of_their_mean_size": 18.5}, "RPBE against r²SCAN": {"on_each_member's_sign": {"agree": 4, "disagree": 0}, "on_each_pair's_order": {"agree": 6, "disagree": 0}, "mean_difference": -0.372, "mean_absolute_difference_as_percent_of_the_mean_size": 9.0, "mean_absolute_difference_in_changes_between_members_as_percent_of_their_mean_size": 14.5}}}]}